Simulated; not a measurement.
{"series": "H in place of O in the middle of the oxide, for monoclinic HfO₂ between electrodes, by the electrode", "what_changes": "the electrode", "about": "These values are gathered from the members' own records, and the series may have further members that aren't given here. A pair of members is compared in the methods that have both. The methods disagree on it if two put it in opposite orders, each by more than any stated margin, and it's otherwise too close to tell if one is within that margin. Signs are counted likewise. A percentage is null where the mean size is within the margin. Agreement between methods doesn't show that they're right.", "quantities": [{"quantity": "the formation energy at the electrode's Fermi level, with atoms from their elements, in eV", "methods_and_checks": ["Plane-wave PAW DFT, with waves that fade out about a cutoff of 510 eV and end at 561, a shifted 2×2×1 k-mesh and 0.2 eV of Gaussian smearing, extrapolated to none. The meta-GGA r²SCAN relaxed all the atoms, and so did the screened hybrid HSE06 for a defect that was put over 3.5 Å into the oxide. The other values, with the meta-GGA LAK's and the GGA PBEsol's, are single points on r²SCAN's structures. Each functional's last run had a search for lower electronic states, and a free spin unless a note says otherwise. A hybrid gives the oxide the widest gap of these, and is the least suited to the metal. Against 10 measured barriers for electrons, in stacks with stoichiometric interfaces, HSE06 was 1.34 eV off on average (42% of their size), mostly too low. That failed our check, as it did no better between like cases than predicting no change. Against 8 measured barriers for electrons, in stacks with oxidised interfaces, HSE06 was 0.80 eV off on average (25% of their size), mostly too low. That failed our check, as it did no better between like cases than predicting no change. A defect's shift of the barrier had the measured sign in 9 of 9 cases in HSE06, as a median over sites, though 7 of those medians were under 0.1 eV. No formation energy or size of a shift was checked. The members also differ in their sites' own bonding. Each stack has its own density, of 6 to 11 × 10¹³ defects per cm², and no energy is corrected to a lone defect."], "members": [{"member": "Mo(110) with 5.6 more O per nm², on the oxide's (010) face, 9.8 Å from the electrode's outer plane at interface 1, in the monoclinic HfO₂, where O154 had three Hf", "note": "Its charge state is +1 in HSE06, LAK and r²SCAN.", "HSE06": 5.1, "LAK": 5.27, "r²SCAN": 5.31}, {"member": "Mo(110), on the oxide's (010) face, 9.7 Å from the electrode's outer plane at interface 1, in the monoclinic HfO₂, where O155 had three Hf", "note": "Its charge state is +1 in HSE06, LAK and r²SCAN.", "HSE06": 5.2, "LAK": 5.39, "r²SCAN": 5.42}, {"member": "TiN(001) with 3.7 more O per nm², on the oxide's (010) face, 10.0 Å from the electrode's outer plane at interface 1, in the monoclinic HfO₂, where O198 had three Hf", "note": "Its charge state is +1 in HSE06, LAK and r²SCAN. In HSE06 and r²SCAN the bonding also changed over 5 Å from the defect (N21–Hf278, N116–Hf130, Hf130–O149 and O258–Hf278), which is particular to this model, and the bands' shifts include that dipole. ", "HSE06": 4.75, "LAK": 4.76, "r²SCAN": 4.73}, {"member": "TiN(001) with 7.5 more O per nm², on the oxide's (010) face, 10.0 Å from the electrode's outer plane at interface 1, in the monoclinic HfO₂, where O197 had three Hf", "note": "Its charge state is +1 in HSE06, LAK and r²SCAN.", "HSE06": 4.57, "LAK": 4.71, "r²SCAN": 4.67}, {"member": "TiN(001), on the oxide's (010) face, 9.9 Å from the electrode's outer plane at interface 1, in the monoclinic HfO₂, where O198 had three Hf", "note": "Its charge state is +1 in HSE06, LAK and r²SCAN. The clean oxide has filled states of its own in its gap, 0.6 eV under the Fermi level in r²SCAN. The electrode has drawn O outwards, so that the oxide's outer layers are rebuilt and have O vacancies of their own. ", "HSE06": 5.72, "LAK": 5.89, "r²SCAN": 5.85}, {"member": "Ti₃AlC(001), on the oxide's (001) face, 8.7 Å from the electrode's outer plane at interface 1, in the monoclinic HfO₂, where O180 had three Hf", "note": "Its charge state is +1 in HSE06, LAK and r²SCAN. With a free spin HSE06 makes a false magnet of this electrode (0.12 μB on its average atom), so its values here have no spin. In LAK and r²SCAN the spins of far atoms differ from the clean stack's, which adds noise to that energy.", "HSE06": 5.83, "LAK": 5.84, "r²SCAN": 5.94}], "agreement": {"margin": 0.05, "all methods": {"on_each_member's_sign": {"agree": 6, "disagree": 0}, "on_each_pair's_order": {"agree": 13, "disagree": 0, "too_close_to_tell": 2}}, "LAK against HSE06": {"on_each_member's_sign": {"agree": 6, "disagree": 0}, "on_each_pair's_order": {"agree": 13, "disagree": 0, "too_close_to_tell": 2}, "mean_difference": 0.115, "mean_absolute_difference_as_percent_of_the_mean_size": 2.2, "mean_absolute_difference_in_changes_between_members_as_percent_of_their_mean_size": 15.1}, "r²SCAN against HSE06": {"on_each_member's_sign": {"agree": 6, "disagree": 0}, "on_each_pair's_order": {"agree": 15, "disagree": 0}, "mean_difference": 0.125, "mean_absolute_difference_as_percent_of_the_mean_size": 2.5, "mean_absolute_difference_in_changes_between_members_as_percent_of_their_mean_size": 16.6}}}]}